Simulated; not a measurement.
{"formula": "C2H6O6P2Pu", "space_group": "P2_1/c", "property": "surface energy and band edges", "of": {"face": "(1 0 0)", "termination": "H, with 2 H at 0.50 Å beneath it as cut"}, "method": {"name": "r²SCAN+rVV10 on a slab, with HSE06 for the band edges that are marked so", "program": "dft", "known_error": "Magnets with a gap are untested, and on ten faces of other crystals ionisation energies were on average 0.8 eV too low in r²SCAN and 0.4 eV off in HSE06, and up to 1.7 and 1.1 too low."}, "notes": ["The slab was started in the crystal's magnetic order, and no other was tried at the face.", "Its f electrons can settle in other orbitals than the crystal's, which isn't checked directly. In our tests that moved a metal's surface energy by about 0.1 J/m², and made an oxide's far too high.", "Layers, chains or molecules can stay where the learned potential left them, with forces under the limit, so the outer atoms' moves are unsure.", "The moments are sizes, for each element's outermost atoms, however deep those lie. Each is within a sphere whose radius is about 0.4 of its atom's shortest bond, so a change in that bond at the face changes the value by that alone.", "The cut isn't flat, but goes round some atoms.", "The cut breaks no bond between nearest neighbours.", "The slab's atoms weren't shaken in DFT, so any distortion that orders the orbitals at the face may have been missed. In our tests with a U on six faces whose ions have a choice of orbitals, shaking lowered two surface energies, by 12 and 23%.", "The slab is bare and stoichiometric. A learned potential (PET-OMat) chose its cut and starting positions, from which r²SCAN+rVV10 relaxed it, with its middle held. A reconstruction may have been missed.", "The remaining notes are on the crystal's structure and ground state.", "A partly filled 5f shell has several states in r²SCAN, and a calculation can end in one that is up to 0.1 eV per atom above the lowest, with another gap and another ranking of the magnetic orders.", "r²SCAN puts the filled 5f levels of plutonium too high and the empty ones too low, so the real gap may be much wider than r²SCAN's.", "r²SCAN+rVV10 can choose the wrong magnetic order, or give one to a crystal that really has none."], "caution": "The crystal's structure or ground state is in some doubt; see the notes after the results.", "values": {"surface_energy_J_per_m2": 0.11, "cleavage_energy_meV_per_A2": 13.8, "ionisation_energy_eV": 5.83, "electron_affinity_eV": 4.45, "ionisation_energy_hse06_eV": 6.99, "electron_affinity_hse06_eV": 3.78, "gap_at_face_eV": 1.39, "tensile_surface_stress_averaged_over_directions_N_per_m": 0.0, "outer_atoms_move_out_from_slab_middle_A": {"H": 0.03}, "moment_within_spheres_of_topmost_atoms_μB": {"Pu": 3.54}, "their_moment_within_spheres_in_the_crystal_μB": {"Pu": 3.54}}, "structure": {"cell": {"a": 7.982, "b": 10.552, "c": 9.356, "beta": 93.16}, "sites": [["Pu", "4e", 0.0887, 0.0994, 0.2712], ["H", "4e", 0.3467, 0.682, 0.9437], ["H", "4e", 0.3629, 0.0436, 0.8436], ["H", "4e", 0.367, 0.5741, 0.2083], ["H", "4e", 0.4498, 0.7583, 0.6029], ["H", "4e", 0.4452, 0.6668, 0.4449], ["H", "4e", 0.4897, 0.5547, 0.7914], ["C", "4e", 0.3734, 0.7327, 0.5071], ["C", "4e", 0.3832, 0.0265, 0.7308], ["P", "4e", 0.1795, 0.6628, 0.5522], ["P", "4e", 0.2323, 0.1155, 0.6258], ["O", "4e", 0.0562, 0.0647, 0.6523], ["O", "4e", 0.0737, 0.7344, 0.1195], ["O", "4e", 0.0923, 0.612, 0.414], ["O", "4e", 0.2208, 0.5539, 0.6571], ["O", "4e", 0.2487, 0.2545, 0.6742], ["O", "4e", 0.2669, 0.1015, 0.4667]], "relaxed_in": "r²SCAN+rVV10", "starting_structure": "a measured one from the Crystallography Open Database", "slab": {"atoms": 204, "thickness_A": 23.9, "surface_cell": {"a": 9.36, "b": 10.55, "gamma": 90.0}}}, "ground_state": {"method": "r²SCAN+rVV10", "program": "dft", "energy_above_hull_meV_per_atom": 35, "magnetic_order": "ferromagnetic", "kind_of_order_is_decided_in_this_method": false}, "notes_on_the_results": {"notes": ["The values leave out spin–orbit coupling, which takes the crystal's gap from 1.39 to 1.43 eV, and can move both band edges.", "Some cuts of the crystal, or forms of them, were left out for a molecule that they have, so a lower one may have been missed. A crystal with a scheduled precursor beside another sort of molecule isn't calculated here, since that molecule could be a reagent, and Schedule 2B of the Chemical Weapons Convention lists the precursor as one for chemical weapons.", "The remaining notes are on the crystal's structure and ground state.", "The ground state's moments on plutonium are the spins alone, without the orbital moments that spin–orbit coupling brings. The real moments on plutonium, and their order, may be quite different, or they may vanish.", "The magnetic order is undecided, since the lowest states are too close to rank with confidence."]}, "run_times": {"this_property": ["The learned potential PET-OMat, first guess at the structure, which DFT may not use (68 atoms): 33 s on 4 vCPUs (Intel Xeon).", "The learned potential PET-OMat, screening and relaxations of candidate slabs, 2 runs: 5.3 min (at most 96 atoms, 1 face) and 22 min (at most 200 atoms, 8 faces) on 16 vCPUs.", "r²SCAN+rVV10 relaxation in a fixed cell, 2 runs (4 k-points, spin-polarised, cell with vacuum): 32 min (136 atoms, 5 steps) and 84 min (204 atoms, 4 steps) on 16 vCPUs (AMD EPYC).", "r²SCAN+rVV10 single point, 4 runs (spin-polarised): from 3.3 min (68 atoms, 24 k-points) to 40 min (204 atoms, 6 k-points, cell with vacuum) on 16 vCPUs, summing to 71 min.", "r²SCAN+rVV10 single point with band energies, 2 runs (spin-polarised): 2.2 min (68 atoms, 12 k-points, bands at 1 k-point) and 50 min (204 atoms, 6 k-points, bands at 12 k-points, cell with vacuum) on 16 vCPUs (AMD EPYC).", "HSE06 single point with band energies, 2 runs (68 atoms, 12 k-points, bands at 2 k-points, spin-polarised): 18 to 21 min each on 32 vCPUs (AMD EPYC).", "PBEsol+U single point, 2 runs (68 atoms, 4 k-points, spin-polarised): 45 to 65 s each on 4 vCPUs (AMD EPYC).", "PBEsol+U search for the lowest filling of the orbitals (68 atoms, 4 k-points, spin-polarised, light settings): 4.1 min on 4 vCPUs (AMD EPYC).", "HSE06 single point (136 atoms, 4 k-points, spin-polarised, cell with vacuum): 15 h on 32 vCPUs (Intel Xeon).", "Together these used 559 vCPU-hours."]}}